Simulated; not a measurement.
{"formula": "SiP", "space_group": "Cmc2_1", "property": "piezoelectric response", "method": {"name": "r²SCAN+rVV10, from the Berry phases and stresses of strained cells, the Born charges and the vibrations at Γ, at 0 K, with the response to a field in r²SCAN", "program": "dft", "known_error": "In our tests of r²SCAN on three crystals like wurtzite, d₃₃ was 2 to 20% from the measured one, and a soft crystal's coefficients, or those whose electrons' and atoms' parts largely cancel, can be much further off."}, "notes": ["The coefficients are the independent ones of one domain, in Voigt's notation, with x along a and y in the plane of a and b. e is for a held strain, and d for a free crystal.", "The remaining notes are on the crystal's structure and ground state.", "The gap in r²SCAN+rVV10 is typically 20 to 30% too narrow, by our tests."], "caution": "Some of these results are doubtful; see the notes after them.", "values": {"largest_longitudinal_e_C_per_m2": 0.03, "largest_longitudinal_d_pC_per_N": 1.3, "largest_shear_d_pC_per_N": 1.4, "size_of_hydrostatic_d_pC_per_N": 1.1, "largest_longitudinal_g_mV_m_per_N": 21.2, "largest_thickness_coupling_k2_percent": 0.1, "largest_shear_thickness_coupling_k2_percent": 0.0, "largest_clamped_film_e31f_C_per_m2": 0.02, "largest_harvesting_figure_GPa": 0.0, "e_C_per_m2": {"e15": 0.01, "e24": 0.02, "e31": 0.0, "e32": 0.0, "e33": 0.03}, "d_pC_per_N": {"d15": 1.4, "d24": 1.0, "d31": 0.0, "d32": -0.2, "d33": 1.3}, "elastic_constants_GPa": {"C11": 171, "C12": 24.6, "C13": 9.7, "C22": 130, "C23": 15.0, "C33": 26.0, "C44": 16.5, "C55": 8.9, "C66": 43.5}}, "structure": {"cell": {"a": 3.518, "b": 20.508, "c": 13.829}, "sites": [["Si", "4a", 0, 0.0599, 0], ["Si", "4a", 0, 0.1707, 0.0416], ["Si", "4a", 0, 0.202, 0.6129], ["Si", "4a", 0, 0.205, 0.4438], ["Si", "4a", 0, 0.4326, 0.9288], ["Si", "4a", 0, 0.4356, 0.0981], ["P", "4a", 0, 0.0004, 0.6401], ["P", "4a", 0, 0.1138, 0.3521], ["P", "4a", 0, 0.2311, 0.9018], ["P", "4a", 0, 0.3106, 0.6423], ["P", "4a", 0, 0.3444, 0.1897], ["P", "4a", 0, 0.4589, 0.3993]], "relaxed_in": "r²SCAN+rVV10", "starting_structure": "a measured one from the Crystallography Open Database"}, "ground_state": {"method": "r²SCAN+rVV10", "program": "dft", "energy_above_hull_meV_per_atom": 0, "magnetic_order": "none"}, "notes_on_the_results": {"notes": ["The longitudinal e is largest in size along c, at +0.03 C/m². Of that, +0.01 comes from the electrons with the atoms held, and +0.02 from the atoms' shifts.", "A plate's most nearly longitudinal thickness vibration has a coupling k² of up to 0.1%, with the plate's normal along c. Along it, the static permittivity with the cell held is 6.8, and the stiffness against stretching is 26 GPa. A shear thickness vibration's k² is under 0.1% in any cut.", "In a film that its substrate holds in the plane, the transverse coefficient e₃₁,f, which is the charge on its faces for a stretch in the plane, is up to 0.02 C/m² in size, with the film's normal along c. The harvesting figure e₃₁,f²/ε is under 0.1 GPa.", "In size, the largest longitudinal d is 1.3 pC/N, along c. The largest voltage coefficient g of a plate with electrodes on its faces, which is d over the free crystal's permittivity, both along its normal, is 21.2 mV m/N, along c. The largest shear coefficient of any cut is 1.4 pC/N in size, with the field along a, and the shear in a plane that contains the field. The hydrostatic coefficient, which is the polarisation that an equal pressure on all sides gives, is 1.1 pC/N in size. For a field along the polar axis, in whichever sense gives the larger result, the least of the three principal strain coefficients is −0.2 pC/N. That is no further from zero than its error of 0.8 pC/N, so its sign isn't settled.", "No total e here reaches 0.1 C/m², and two programs' values can differ by 0.02 C/m², so e and the figures that follow from it are rough."]}, "run_times": {"this_property": ["r²SCAN+rVV10 finite-difference Γ-point phonons with their ground state (24 atoms, 40 k-points): 4.5 min on 16 vCPUs (AMD EPYC).", "r²SCAN DFPT permittivity and Born charges with their ground state (24 atoms, 40 k-points, further k-points of its own for the field's response): 90 s on 16 vCPUs (AMD EPYC).", "r²SCAN+rVV10 single point with Berry-phase polarisation, 7 runs (24 atoms, 300 k-points): 2.4 to 3.2 min each on 16 vCPUs (AMD EPYC), summing to 19 min.", "Together these used 6.7 vCPU-hours."]}}